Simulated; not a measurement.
{"formula": "VS2", "space_group": "Fmm2", "property": "magnetic ground state among collinear orders", "method": {"name": "r²SCAN+rVV10", "program": "dft", "known_error": "On insulators without a U in our tests, it told rightly whether a magnet has a net moment or is an antiferromagnet in 124 of 135, missed measured ordered moments by 0.4 μB on average, and gave an order to 9 of 22 that really have none. Its competing phases and elements may have used one too. Put on one zero, their energies agreed within 0.13 meV per atom in nine of ten, but about one magnetic run in fifty ended in another state."}, "notes": ["The moments are spins alone, and a site's is that within a sphere whose radius is about 0.4 of its atom's shortest bond."], "caution": "Some of these results are doubtful; see the notes after them.", "structure": {"cell": {"a": 3.181, "b": 12.305, "c": 5.487}, "sites": [["V", "4a", 0, 0, 0], ["S", "8c", 0, 0.1203, 0.3336]], "relaxed_in": "r²SCAN+rVV10", "starting_structure": "a calculated one from the Open Quantum Materials Database"}, "values": {"magnetic_order": "antiferromagnetic", "kind_of_order_is_decided_in_this_method": true, "net_moment_μB_per_formula_unit": 0.0, "site_moments_μB": {"V": [0.92, -0.92], "S": [0.06, -0.06]}, "list_of_orders": [{"order": "the ground state's order (spins opposed in none of the V–V pairs at 3.17 Å and 2/5 at 6.35 Å)", "energy_meV_per_magnetic_atom": -1.1}, {"order": "spins opposed in none of the V–V pairs at 3.17 Å and 1/5 at 6.35 Å", "energy_meV_per_magnetic_atom": -0.6}, {"order": "parallel spins", "energy_meV_per_magnetic_atom": 0}, {"order": "spins opposed in 1/3 of the V–V pairs at 3.17 Å and 7/10 at 6.35 Å (0.3 to 0.9 μB on V)", "energy_meV_per_magnetic_atom": 38}]}, "ground_state": {"method": "r²SCAN+rVV10", "program": "dft", "energy_above_hull_meV_per_atom": 18}, "notes_on_the_results": {"notes": ["By their coarse meshes of k-points, the list's energies can be several meV off.", "The crystal's relaxation moved far from the starting structure.", "Spins are parallel out to 5.50 Å, and opposed in 2/5 of the V–V pairs at 6.35 Å and in all at 6.74 Å. The spins form alternating (010) layers, 6.2 Å apart.", "This is the lowest state found from 15 collinear starts. The list's distances and energies, per V, are from rougher runs with fewer k-points, on the structure relaxed from parallel spins. With the two compared states relaxed and with the full k-points, this state lies 1.2 meV per V below parallel spins. The list leaves out further states, from +38 up.", "Calculated moments can open a gap as narrow as this crystal's in one that is really a metal, as r²SCAN's do in TaSe₂, though a real gap may also be wider."]}}